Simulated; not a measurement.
{"formula": "Ti2Ta2Rh", "space_group": "I4/mmm", "property": "electric field gradients and quadrupole couplings", "method": {"name": "r²SCAN", "program": "dft", "known_error": "In our tests on 74 crystals, 83 quadrupole couplings of various elements lay typically 10% from the measured ones, and within 25% four times in five, though small ones can be far off."}, "notes": ["The gradients are for atoms at rest. Vzz is the tensor's principal value of largest size. A coupling is the size of eQVzz/h, for the isotope's tabulated quadrupole moment Q (Stone, IAEA, INDC(NDS)-0833, 2021).", "Spin–orbit coupling is left out, which can move the gradients at and beside Ta. In our tests it moved some heavy elements' by next to nothing, and Bi's in Bi₂Se₃ by over half."], "caution": "Some of these results are doubtful; see the notes after them.", "structure": {"cell": {"a": 3.161, "c": 16.385}, "sites": [["Ti", "4e", 0, 0, 0.4058], ["Ta", "4e", 0, 0, 0.1984], ["Rh", "2a", 0, 0, 0]], "relaxed_in": "r²SCAN", "starting_structure": "a calculated one from the Alexandria database"}, "values": {"sites": {"Ti": {"Vzz_1e21_V_per_m2": -0.16, "asymmetry": 0.0, "Vzz_axis": "along c", "isotope": "49Ti", "quadrupole_coupling_size_MHz": 0.984, "highest_NQR_line_MHz": 0.211}, "Ta": {"Vzz_1e21_V_per_m2": 16.3, "asymmetry": 0.0, "isotope": "181Ta", "quadrupole_coupling_size_MHz": 1251, "highest_NQR_line_MHz": 268}, "Rh": {"Vzz_1e21_V_per_m2": -7.06, "asymmetry": 0.0}}}, "ground_state": {"method": "r²SCAN", "program": "dft", "energy_above_hull_meV_per_atom": 53, "magnetic_order": "none"}, "notes_on_the_results": {"notes": ["At Ti, a coarser mesh of k-points changes the gradient by 8%.", "At Ta and Rh, a coarser mesh of k-points may change the gradient by up to a quarter, or by 0.04 × 10²¹ V/m² where it is small."]}, "run_times": {"this_property": ["r²SCAN single point with electric field gradients, 2 runs (5 atoms): 18 s (2,304 k-points) and 34 s (5,400 k-points) on 4 vCPUs (Intel Xeon)."]}}